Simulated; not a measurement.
{"formula": "TeSe2", "space_group": "R-3m", "property": "refractive index and optical absorption", "method": {"name": "r²SCAN with spin–orbit coupling, by independent particles, with the shift that would give HSE06's gap without the coupling, and without excitons, local fields or phonons", "program": "dft"}, "notes": ["Optical spectrum by independent particles, in the DFT code with r²SCAN and spin–orbit coupling, on the structure that r²SCAN+rVV10 relaxed, without excitons, local fields or phonons. Each transition is smeared by 0.1 eV, which limits how well an onset is placed.", "The remaining notes are on the crystal's structure and ground state.", "The ground state's two gaps alone don't show whether spin–orbit coupling has inverted the bands.", "With spin–orbit coupling a gap in r²SCAN+rVV10 is usually too narrow, unless the bands are inverted, so it needn't be nearer the real one than the gap without."], "caution": "Some of these results are doubtful; see the notes after them.", "values": {"refractive_index_at_589_nm": null, "onset_of_direct_absorption_at_1_per_μm_eV": null}, "structure": {"cell": {"a": 3.937, "c": 18.792}, "sites": [["Te", "3a", 0, 0, 0], ["Se", "6c", 0, 0, 0.2448]], "relaxed_in": "r²SCAN+rVV10", "starting_structure": "a calculated one from the Open Quantum Materials Database"}, "ground_state": {"method": "r²SCAN+rVV10", "program": "dft", "energy_above_hull_meV_per_atom": 19, "magnetic_order": "none"}, "notes_on_the_results": {"notes": ["Since the unshifted direct gap with the coupling is so narrow, none of the figures in these notes is given as a value.", "Every transition is moved up by 0.17 eV, which without the coupling would make the least direct gap 0.43 eV, as in HSE06. The coupling narrows r²SCAN's least direct gap by 0.13 eV, to 0.12 eV, which the shift makes 0.29 eV. It narrows r²SCAN's band gap by 0.12 eV, and the same change turns the 0.41 eV in HSE06 into 0.29 eV.", "Averaged over polarisations, absorption reaches 1 per μm (10⁴ cm⁻¹) at 0.60 eV, which is 0.31 eV above the band gap of 0.29 eV, and 10 per μm at 1.13 eV. At 589 nm (2.10 eV) it is 49 per μm. Direct absorption that is under 1 per μm, but can still matter in a thick piece, begins at the least direct gap of 0.29 eV.", "Some polarisation reaches 1 per μm at 0.37 eV, and at 0.68 eV all of them do, a spread of 0.31 eV. By axis, it is first reached at 0.68 eV across c and 0.37 eV along c.", "Up to 7 eV, the mean ε₂, smoothed by 0.1 eV, has peaks of 33 at 2.5 eV, 32 at 3.2 eV and 3.6 at 6.4 eV.", "With the ions held, the mean permittivity is 23.14 in the static limit, for a long-wave index of 4.81 and a birefringence of 0.501. At 589 nm the mean refractive index is 5.50 (5.61 across c and 5.48 along c), with a birefringence of 0.130. That photon's energy lies above the direct gap, so the index there is the real part of a complex one, and can change fast with the wavelength. The mean index doesn't rise from 656 nm to 486, where it is 5.83 and 5.05, so it has no Abbe number.", "Sunlight (AM1.5G) offers 69.0 mA/cm² above the band gap of 0.29 eV, of which a film 500 nm thick on a mirror, with no reflection at its front, absorbs 63.3. With only the radiative loss of a perfect absorber with that gap, the film's efficiency would be 4.2%.", "Without the coupling, by the same functional and shift, absorption would reach 1 per μm at 0.84 eV, which is 0.43 eV above its band gap of 0.41 eV; the spread between polarisations would be 0.42 eV; at 589 nm the absorption would be 45 per μm and the index 5.55; the film's efficiency would be 8.6%.", "Local fields would lower the index and the absorption most for light polarised perpendicular to its layers. The shift exceeds the unshifted direct gap with the coupling, so the strength of the absorption near the edge is uncertain. With the coupling the unshifted direct gap is under 0.15 eV. In this sum one k-point at so narrow a gap stands for its whole cell of the mesh, or is missed, so the absorption near the edge and the permittivity can be out several times over.", "The remaining notes are on the crystal's structure and ground state.", "The crystal's relaxation began in space group C2/m with 3 atoms in the primitive cell, and ended within 0.03 Å of the higher symmetry of space group R-3m.", "The crystal lies 19 meV per atom above another structure of this formula, one from the Materials Project in space group C2, whose strongest bonds, judged by their lengths, form chains.", "In r²SCAN+rVV10, a gap as narrow as this crystal's is often half the real one, or less."], "on_the_method": {"known_error": "Our tests don't cover a spectrum that fails its checks."}}, "run_times": {"this_property": ["r²SCAN single point, 2 runs (3 atoms): 5 s (108 k-points) and 6 s (500 k-points) on 4 vCPUs (AMD EPYC).", "r²SCAN single point with band energies, 4 runs (3 atoms, 256 k-points): from 5 s (bands at 31 k-points) to 8 s (bands at 156 k-points) on 4 vCPUs (AMD EPYC), summing to 23 s.", "HSE06 single point with band energies, 2 runs (3 atoms, 196 k-points, bands at 3 k-points): 11 s each on 16 vCPUs (AMD EPYC).", "r²SCAN+SOC single point with band energies (3 atoms, 196 k-points, with a search for the band edges over many further k-points): 12 s on 4 vCPUs (AMD EPYC).", "r²SCAN+SOC ground state and band symmetries (3 atoms, 8×8×8 k-mesh): 12 s on 16 vCPUs (AMD EPYC).", "r²SCAN+SOC single point with independent-particle optics (3 atoms, 500 k-points, 32,000-point k-mesh for the optics, 80 bands): 3.5 min on 16 vCPUs (AMD EPYC).", "r²SCAN single point with independent-particle optics (3 atoms, 500 k-points, 32,000-point k-mesh for the optics, 40 bands): 34 s on 16 vCPUs (AMD EPYC).", "r²SCAN single point with independent-particle optics (3 atoms, 392 k-points, 40 bands, k·p interpolation between the k-points): 17 s on 4 vCPUs (AMD EPYC).", "Together these used 78 vCPU-minutes."]}}